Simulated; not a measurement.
{"step": "Mo(NH2)(CO)2* → Mo(NH2)(CO)* + CO*", "face": "β-Mo₂N(001)", "about": "Part of a network of reactions for the thermal atomic layer deposition of Mo2N on itself. The slab was cut from the crystal at rev-vdW-DF2's lattice (a = 4.244, c = 7.987 Å), and is 10.3 Å thick, with its lowest 67% of atoms held and Mo and N outermost. In rev-vdW-DF2 it had the lowest surface energy of 12 endings with the film's own formula, of 8 low-index faces that aren't polar, each in its smallest cell. In rev-vdW-DF2's tests of this slab with Cl, CO and an adatom, a finer k-mesh than the energies' moved an energy of adsorption by up to 0.03 eV (1.3%), a wider cell (where the site was the same) by 0.01 eV (0.4%), and more held layers by 0.01 eV (0.6%), where the percentages are of those energies' mean size. In rev-vdW-DF2 3.5% of the bulk crystal's phonon modes are imaginary, down to 125i cm⁻¹, so it may distort, though this slab didn't. By that functional's static energies this ending would take up more N wherever the film is stable, so a lone fragment here binds to a face that would probably be partly covered. Vibrations are taken on a rigid slab, so by the reduced mass the stretch of a bond to one of its N, other than H's, can be a quarter or more too low. The film is taken to be this form of the crystal, though it may grow in another, or be amorphous.", "method": "Plane-wave PAW DFT in our DFT code. rev-vdW-DF2 made the structures and vibrations, from starts that learned potentials proposed, and r²SCAN+rVV10, optB88-vdW and RPBE are single points on those structures. optB88-vdW is close kin to rev-vdW-DF2, so their agreement shows little, and RPBE has no dispersion, so it binds large fragments too weakly. A star marks what is adsorbed. Each fragment is alone in its cell on a clean face, where a film that grows is crowded and rough. Energies are electronic, with no zero-point energy unless they say so. The slab is Mo72N36, with its lowest 72 atoms held, in a cell of 1.08 nm² by 27.5 Å, with a dipole correction. Its k-mesh is 2×2 shifted for structures and 3×3 shifted for energies, which are extrapolated from a Gaussian smearing of 0.2 eV. Each energy had a search for lower electronic states. rev-vdW-DF2's also tested for a magnet, and the other methods have spin only where it found one. Wavenumbers are with the slab held still, so by the reduced mass the stretch of a bond to one of its atoms is too low, by up to about half where that atom is much the lighter. Reactants and products are each at their lowest found, and apart, from runs that aren't among those timed here. Atoms count as bonded within 1.22 times the sum of their covalent radii plus 0.1 Å, and hollows of different stacking aren't told apart.", "search": "The learned potential PET-MAD began 18 scans and 40 guesses with the bonds half made, and refined the lowest, which it also tried at 24 other places. Another learned potential climbed from 32 copies of the lowest tops. DFT tried 4 of the lowest paths, and a lower one may exist. Moves between sites and conformers are taken to be faster than the step. One calculator jumped between all these structures, which is the likely cause of any warning on its trajectory's energy.", "known_errors": ["Against 15 barriers of small molecules on Ru, Rh, Ir and NiAl, derived from measurements (three are those of functionals that match molecular beams, one of them RPBE), the mean absolute error was 0.41 eV (46% of the mean size) in rev-vdW-DF2, 0.50 (55%) in r²SCAN+rVV10, 0.35 (39%) in optB88-vdW and 0.16 (18%) in RPBE. On average rev-vdW-DF2 put the 7 from the gas 0.56 eV (77%) too low, the 5 splittings on the surface 0.29 eV (31%) too low and the 3 recombinations 0.28 eV (22%) too high. In rev-vdW-DF2, 29 differences between them of over 0.2 eV (0.87 on average) were 58% off, and 86% had the right sign. So rev-vdW-DF2 missed our pass mark (0.2 eV and 25%, with differences under 50% off and 85% right in sign). RPBE met it. Trends between faces are barely tested. No measured case had a halogen, a precursor or a large ligand, or was on Mo or a silicide.", "In all 26 whole reactions that were checked against tabulated enthalpies (of metal halides, carbonyls and RuO₄), all four methods put the way from the gaseous precursor to the film too far uphill, by a mean 1.6 to 1.9 eV a molecule (47% to 57% of the mean size). Their spread doesn't show this error, and how it's shared among the steps is unknown.", "A random 162 steps were searched again on PET-MAD alone, about three times as hard and from another seed. In rev-vdW-DF2 its top was over 0.1 eV lower (about 14% of a typical barrier) in 24, and that much higher in 11. Only 10 of the lower ones were converged saddles that lead to the products, and those were at most 0.5 eV lower.", "As a test of the program alone, VASP made r²SCAN+rVV10 single points on the same structures for 1099 steps of smaller fragments without spin. Its barriers differed from our DFT code's by a mean 0.004 eV (0.6% of their mean size), and by at most 0.03."], "outcome": "The top is a saddle that was converged on DFT's forces, with a negative curvature along its mode. DFT relaxations from its two sides gave the structures before and after it. Those could stop at 0.05 eV/Å, so either may be a shelf and no true minimum.", "top_above_the_reactants_eV": {"rev-vdW-DF2": 0.99, "r²SCAN+rVV10": 0.99, "optB88-vdW": 0.96, "RPBE": 1.33, "range": "0.37 eV, 35% of their mean size (0.03 eV without RPBE)"}, "reaction_energy_eV": {"rev-vdW-DF2": 0.45, "r²SCAN+rVV10": 0.49, "optB88-vdW": 0.43, "RPBE": 0.55, "range": "0.12 eV, 25% of their mean size (0.06 eV without RPBE)", "signs": "agree"}, "rates": {"about": "By transition-state theory, at kT/h over the highest in free energy of the top and the two sides, with no tunnelling, diffusion or count of equivalent paths. Where two fragments meet, a constant is per site, and is to be multiplied by both coverages. The adsorbate's atoms vibrate harmonically on a rigid slab, with imaginary modes and those under 50 cm⁻¹ raised to that, which understates the entropy of what is loosely bound.", "°C": [200, 300, 400], "forward": {"rev-vdW-DF2_zero_point_change_to_the_top_eV": 0.02, "rev-vdW-DF2_prefactor_over_the_top_at_300_°C_per_s": "2.2e+12", "log10_rate_constant_per_s": {"rev-vdW-DF2": [1.6, 3.5, 4.8], "r²SCAN+rVV10": [1.6, 3.5, 4.8], "optB88-vdW": [1.9, 3.7, 5.0], "RPBE": [-2.0, 0.5, 2.2], "range": [3.9, 3.2, 2.8], "range_without_RPBE": [0.3, 0.2, 0.2]}}, "backward": {"rev-vdW-DF2_zero_point_change_to_the_top_eV": -0.01, "rev-vdW-DF2_prefactor_over_the_top_at_300_°C_per_s": "2.2e+12", "log10_rate_constant_per_s": {"rev-vdW-DF2": [6.7, 7.7, 8.4], "r²SCAN+rVV10": [7.2, 8.1, 8.7], "optB88-vdW": [6.8, 7.8, 8.5], "RPBE": [4.1, 5.6, 6.6], "range": [3.1, 2.5, 2.1], "range_without_RPBE": [0.5, 0.4, 0.3]}}}, "in_rev-vdW-DF2": {"apart": {"Mo(NH2)(CO)2*": "Mo to 3 Mo and 1 N; C to 2 Mo (×2); O to 2 Mo (×2)", "Mo(NH2)(CO)*": "Mo to 3 Mo and 1 N; C to 2 Mo; O to 1 Mo; N to 1 Mo", "CO*": "C to 4 Mo; O to 1 Mo"}, "along_the_path": {"before": {"eV_against_the_top_on_the_structures_mesh": -0.14, "parting_Mo1–C2_Å": 2.06, "bonded": "Mo to 4 Mo and 1 N; C to 2 Mo; O to 2 Mo; C to 1 Mo; O to 1 Mo; N to 1 Mo"}, "top": {"eV_against_the_top_on_the_structures_mesh": 0.0, "parting_Mo1–C2_Å": 2.46, "bonded": "Mo to 4 Mo and 1 N; C to 2 Mo; O to 2 Mo; C to 1 Mo; O to 1 Mo; N to 1 Mo"}, "after": {"eV_against_the_top_on_the_structures_mesh": -0.33, "parting_Mo1–C2_Å": 3.61, "bonded": "Mo to 3 Mo and 1 N; C to 4 Mo; O to 1 Mo (×2); C to 1 Mo; N to 1 Mo"}}, "at_the_top": {"bonds_to_the_slab_Å": {"Mo1–N(s)": [2.03], "Mo1–Mo(s)": [2.57, 2.59, 3.19, 3.23], "C2–Mo(s)": [2.08, 2.13], "O3–Mo(s)": [2.21, 2.36], "C4–Mo(s)": [2.35], "O5–Mo(s)": [2.21], "N6–Mo(s)": [2.23]}, "own_bonds_Å": {"Mo1–C2": 2.46, "C2–O3": 1.34, "Mo1–C4": 1.97, "C4–O5": 1.25, "Mo1–N6": 2.21, "N6–H7": 1.02, "N6–H8": 1.02}, "bader_charge_e": -1.61, "bader_charges_e": {"Mo1": 1.06, "C2": -0.1, "O3": -1.11, "C4": 0.23, "O5": -1.18, "N6": -1.21, "H7": 0.35, "H8": 0.35}, "work_function_eV": {"clean": 4.15, "with_it": 4.06}, "d_band_centre_of_the_bonded_atoms_when_clean_eV": -0.31, "largest_move_of_a_slab_atom_Å": 0.34, "wavenumbers_cm-1": "33i 99 136 148 208 232 249 269 310 313 387 403 437 453 470 513 544 716 749 1063 1427 1486 3348 3422", "structure_Å": "Mo1 0.00 0.00 1.59; C2 2.31 0.58 0.98; O3 3.59 0.49 1.36; C4 0.43 -1.92 1.53; O5 0.67 -3.13 1.75; N6 -1.21 1.83 1.89; H7 -0.75 2.67 2.27; H8 -2.08 1.70 2.40; Mo(s) -1.58 2.09 -0.30; Mo(s) 1.48 -0.90 -0.31; N(s) -0.07 0.66 -0.33; Mo(s) -1.57 -1.04 -0.19; Mo(s) 1.57 2.09 -0.24; Mo(s) 4.40 1.99 -0.27; Mo(s) 4.40 -0.82 -0.24; Mo(s) 1.35 -3.84 -0.23"}}, "doubts": ["Some of these results are doubtful; see the notes after them."], "notes_on_the_results": {"doubts": ["Mo(NH2)(CO)2* moves an atom of the slab by 1.12 Å, so it doesn't simply lie on the face as that was cut."]}, "run_times": ["a search for a fragment's poses with the learned potential PET-MAD (116 atoms): 1,687 s on 16 vCPUs (AMD EPYC).", "a search for a step's saddles with the learned potential PET-MAD (116 atoms): 2,039 s on 16 vCPUs (Intel Xeon).", "rev-vdW-DF2 search for a saddle and its ends in our DFT code, with the learned potential PET-MAD choosing the steps (116 atoms): 2,186 s on 16 vCPUs (AMD EPYC).", "rev-vdW-DF2 relaxation of a slab in our DFT code (108 atoms): 56 s on 16 vCPUs (AMD EPYC).", "rev-vdW-DF2 single point on a slab in our DFT code, with a search for lower electronic states, 3 runs (108 to 116 atoms): 31 to 1,487 s each on 16 vCPUs (AMD EPYC, Intel Xeon).", "r²SCAN+rVV10 single point on a slab in our DFT code, with a search for lower electronic states, 2 runs (108 to 116 atoms): 227 to 318 s each on 16 vCPUs (AMD EPYC, Intel Xeon).", "optB88-vdW single point on a slab in our DFT code, with a search for lower electronic states, 2 runs (108 to 116 atoms): 95 to 106 s each on 16 vCPUs (Intel Xeon).", "RPBE single point on a slab in our DFT code, with a search for lower electronic states, 2 runs (108 to 116 atoms): 67 to 122 s each on 16 vCPUs (AMD EPYC, Intel Xeon).", "searches for saddles and their ends with a learned potential, and not DFT (116 atoms): 21 s on one shared H100.", "rev-vdW-DF2 force constants of an adsorbate by finite differences in our DFT code, 2 runs (116 atoms): 999 to 1,113 s each on 16 vCPUs (Intel Xeon)."]}